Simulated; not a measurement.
{"formula": "Sb2Se3", "space_group": "C2/m", "property": "point defect", "of": {"defect": "Sb on Se's site", "site": ["Se", "4i", 0.4689, 0, 0.7088]}, "method": {"name": "r²SCAN+rVV10 supercell at one k-point, searched from several starting structures in PBEsol, corrected for its size, and set against HSE06's band edges", "program": "VASP 6.6.1, with our DFT code for the band edges and the permittivity, and pydefect 0.10.1 for the correction", "known_error": "This sort of defect wasn't checked systematically, but donors' levels deeper than 0.1 eV were 0.4 eV from measured ones on average, and anion vacancies' 0.6 eV; formation energies were 0.5 eV off for Schottky and Frenkel pairs, nearly all in halides, and a like calculation of neutral oxygen vacancies was 0.8 eV off."}, "notes": ["Only the nearest neighbours are listed, so longer bonds may be left out.", "The remaining notes are on the crystal's structure and ground state.", "Without spin–orbit coupling, a narrow gap in r²SCAN+rVV10 of a compound of Sb, Te, Hg or Tl can be too wide as well as too narrow."], "caution": "Some of these results are doubtful; see the notes after them.", "values": {"host_band_gap_eV": 0.83, "stable_charges": [0, -1], "transition_levels": [{"charges": "0/-1", "above_valence_band_eV": 0.0, "below_conduction_band_eV": 0.83, "kind": "shallow acceptor"}], "formation_energy_with_fermi_level_at_valence_band_top_eV": {"0": 0.93, "-1": 0.93}, "formation_energy_with_fermi_level_in_mid_gap_eV": 0.52, "growth_for_these_energies": {"favours_the_defect": "most", "chemical_potentials_from_elements_at_0_K_eV": {"Sb": 0.0, "Se": -0.46}, "in_equilibrium_with": ["elemental Sb"]}, "opposite_growth": {"chemical_potentials_from_elements_at_0_K_eV": {"Sb": -0.55, "Se": -0.09}, "in_equilibrium_with": ["solid SbSe₂ (structure by analogy)"], "adds_to_formation_energy_eV": 0.91}}, "structure": {"cell": {"a": 14.096, "b": 4, "c": 9.913, "beta": 96.68}, "sites": [["Sb", "4i", 0.1142, 0, 0.4524], ["Sb", "4i", 0.3044, 0, 0.8632], ["Se", "4i", 0.1245, 0, 0.9616], ["Se", "4i", 0.2761, 0, 0.3452], ["Se", "4i", 0.4689, 0, 0.7088]], "relaxed_in": "r²SCAN+rVV10", "starting_structure": "a guess, made by putting other elements into another crystal's structure, and relaxing or resizing it with learned potentials"}, "ground_state": {"method": "r²SCAN+rVV10", "program": "our DFT code", "energy_above_hull_meV_per_atom": 16, "magnetic_order": "none"}, "notes_on_the_results": {"notes": ["Charges from +1 to −1 were calculated, in a supercell of 50 atoms whose images lie 9.9 Å apart. There, at one mean-value k-point, away from Γ, VASP relaxed eleven defect structures with PBEsol, and then, with r²SCAN+rVV10, the best at each charge that the defect held. A relaxation stops, often at its first step in the second functional, once it is predicted to gain under 4 meV more in the first or 8 meV in the second, and that gain is counted. One that runs out of steps may have up to 50 meV left. The size correction (after Kumagai and Oba) uses a static permittivity of 19 to 121 by axis. Of three sites it is on the one that is lowest at a charge of −1, by 0.13 and 0.20 eV in PBEsol. Its other charges were started only there, and on another site its levels may differ.", "Aligned by the mean electrostatic potential, HSE06's valence-band top lies 0.13 eV below r²SCAN+rVV10's, and its conduction-band bottom 0.11 eV above r²SCAN+rVV10's, whose gap is 0.59 eV with the supercell's settings. These values leave out spin–orbit coupling, which narrows the ground state's gap by 0.07 eV. Unless it is said below, a deep level stays put while those edges move, so its depth changes by that edge's shift.", "The level (0/−1) is shallow: no deeper state of its hole was found by a search that began in PBEsol, and a hydrogen-like model with a calculated band mass of 0.4 free-electron masses binds it by under 0.01 eV.", "At a charge of −1, it has 3 Sb at 2.88 to 2.93 Å and 3 Se at 3.38 to 3.44 Å, where Se had 3 Sb at 2.74 to 2.92 Å, and lies 0.5 Å off the site.", "With the Fermi level at the valence-band top, the formation energy is 0.98 eV at a charge of +1. By these runs that charge is never stable, and in a larger cell the defect may not keep it.", "The remaining notes are on the crystal's structure and ground state.", "The crystal lies 16 meV per atom above another structure of this formula, a measured one (COD 1537807) in space group Pnma, whose strongest bonds, judged by their lengths, form chains."]}, "run_times": {"this_property": ["Our DFT code, r²SCAN single point, 2 runs (10 atoms): 9 s (40 k-points) and 14 s (144 k-points) on 4 vCPUs (AMD EPYC).", "Our DFT code, r²SCAN single point with band energies (10 atoms, 96 k-points, bands at 141 k-points): 16 s on 16 vCPUs (AMD EPYC).", "Our DFT code, r²SCAN single point with band energies, 4 runs (10 atoms): from 12 s (96 k-points, bands at 10 k-points) to 18 s (96 k-points, bands at 39 k-points) on 4 vCPUs (AMD EPYC), summing to 61 s.", "Our DFT code, HSE06 single point with band energies (10 atoms, 60 k-points, bands at 7 k-points): 3.3 min on 16 vCPUs (AMD EPYC).", "Our DFT code, r²SCAN DFPT Γ-point phonons, permittivity and Born charges with their ground state (10 atoms, 144 k-points, further k-points of its own for the field's response): 2.8 min on 16 vCPUs (AMD EPYC).", "pydefect, finite-size charge corrections, 10 runs: 2 to 4 s each on 4 vCPUs (Intel Xeon), summing to 25 s.", "Its runs, timed or not, include those on the perfect crystal, and any on an element, but not those behind its hull of competing phases."]}}